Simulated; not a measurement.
{"formula": "C4H10CuN12", "space_group": "P2_1/c", "property": "electric field gradients and quadrupole couplings", "method": {"name": "r²SCAN+rVV10", "program": "dft", "known_error": "In our tests on 74 crystals, none a known magnet or with a U, 83 quadrupole couplings lay typically 10% from the measured ones, but small ones can be far off, and in four salts with nearly degenerate d orbitals Fe's Mössbauer splittings were mostly 1.6 to 3 times too large."}, "notes": ["The gradients are for atoms at rest. Vzz is the tensor's principal value of largest size. A coupling is the size of eQVzz/h, for the isotope's tabulated quadrupole moment Q (Stone, IAEA, INDC(NDS)-0833, 2021). A site's number counts its element's sites in the structure's order.", "The gradients are those of the magnetic state, whose order, uneven filling of the orbitals or slight distortion can give a site a gradient or an asymmetry that the structure's symmetry forbids. Where it makes a site's atoms differ, the largest is given. An NQR line leaves out the hyperfine field of that order, which would split it.", "Our tests had no ²H, and no ¹⁴N in a molecule. Where water or a CH₃, NH₃ or NH₄ group turns, a measured coupling is an average, and can be far smaller.", "The remaining notes are on the crystal's structure and ground state.", "Without a U, the gap in r²SCAN+rVV10 of a compound with moments on an open d shell can be several times too narrow.", "r²SCAN+rVV10 can choose the wrong magnetic order, or give one to a crystal that really has none."], "caution": "Some of these results are doubtful; see the notes after them.", "structure": {"cell": {"a": 6.148, "b": 9.767, "c": 7.637, "beta": 91.58}, "sites": [["Cu", "2a", 0, 0, 0], ["C", "4e", 0.0375, 0.2466, 0.6582], ["C", "4e", 0.252, 0.6103, 0.9762], ["N", "4e", 0.1565, 0.1514, 0.7404], ["N", "4e", 0.1491, 0.1371, 0.1405], ["N", "4e", 0.1773, 0.7376, 0.8953], ["N", "4e", 0.2465, 0.6402, 0.4861], ["N", "4e", 0.3508, 0.2138, 0.772], ["N", "4e", 0.3474, 0.1614, 0.2132], ["H", "4e", 0.1946, 0.5993, 0.1098], ["H", "4e", 0.1894, 0.5257, 0.8973], ["H", "4e", 0.3071, 0.6677, 0.6078], ["H", "4e", 0.3781, 0.6049, 0.4192], ["H", "4e", 0.4287, 0.6083, 0.9774]], "relaxed_in": "r²SCAN+rVV10", "starting_structure": "a measured one from the Crystallography Open Database"}, "values": {"sites": {"Cu": {"Vzz_1e21_V_per_m2": -8.98, "asymmetry": 0.35, "Vzz_axis": "at 85° to its shortest bond (to N)", "isotope": "63Cu", "quadrupole_coupling_size_MHz": 47.8, "highest_NQR_line_MHz": 24.4}, "C1": {"Vzz_1e21_V_per_m2": 1.18, "asymmetry": 0.8}, "C2": {"Vzz_1e21_V_per_m2": 3.58, "asymmetry": 0.11}, "N1": {"Vzz_1e21_V_per_m2": -7.07, "asymmetry": 0.93, "isotope": "14N", "quadrupole_coupling_size_MHz": 3.49, "highest_NQR_line_MHz": 3.43}, "N2": {"Vzz_1e21_V_per_m2": 6.03, "asymmetry": 0.25, "isotope": "14N", "quadrupole_coupling_size_MHz": 2.98, "highest_NQR_line_MHz": 2.42}, "N3": {"Vzz_1e21_V_per_m2": -13.4, "asymmetry": 0.44, "isotope": "14N", "quadrupole_coupling_size_MHz": 6.63, "highest_NQR_line_MHz": 5.7}, "N4": {"Vzz_1e21_V_per_m2": 8.74, "asymmetry": 0.83, "isotope": "14N", "quadrupole_coupling_size_MHz": 4.32, "highest_NQR_line_MHz": 4.14}, "N5": {"Vzz_1e21_V_per_m2": -8.79, "asymmetry": 0.57, "isotope": "14N", "quadrupole_coupling_size_MHz": 4.35, "highest_NQR_line_MHz": 3.88}, "N6": {"Vzz_1e21_V_per_m2": -8.25, "asymmetry": 0.76, "isotope": "14N", "quadrupole_coupling_size_MHz": 4.08, "highest_NQR_line_MHz": 3.83}, "H1": {"Vzz_1e21_V_per_m2": 2.71, "asymmetry": 0.07, "isotope": "2H", "quadrupole_coupling_size_MHz": 0.187, "highest_NQR_line_MHz": 0.144}, "H2": {"Vzz_1e21_V_per_m2": 2.78, "asymmetry": 0.08, "isotope": "2H", "quadrupole_coupling_size_MHz": 0.192, "highest_NQR_line_MHz": 0.148}, "H3": {"Vzz_1e21_V_per_m2": 3.07, "asymmetry": 0.15, "isotope": "2H", "quadrupole_coupling_size_MHz": 0.212, "highest_NQR_line_MHz": 0.167}, "H4": {"Vzz_1e21_V_per_m2": 2.99, "asymmetry": 0.14, "isotope": "2H", "quadrupole_coupling_size_MHz": 0.207, "highest_NQR_line_MHz": 0.162}, "H5": {"Vzz_1e21_V_per_m2": 2.78, "asymmetry": 0.08, "isotope": "2H", "quadrupole_coupling_size_MHz": 0.192, "highest_NQR_line_MHz": 0.148}}}, "ground_state": {"method": "r²SCAN+rVV10", "program": "dft", "energy_above_hull_meV_per_atom": 300, "magnetic_order": "ferromagnetic", "kind_of_order_is_decided_in_this_method": false}, "notes_on_the_results": {"notes": ["By Löwdin's projections, Cu's d orbitals hold 9.34 electrons, and dxy + dx²−y² − (dxz + dyz)/2 − dz² is −0.55, with z along the axis of Vzz. These counts move charge from anions to cations, so they compare only between sites with like neighbours, and to about 0.03 electron. A positive imbalance makes Vzz more positive, but uneven p orbitals, which aren't counted, often outweigh it.", "Where the asymmetry is near 1, Vzz's sign and axis say little.", "The remaining notes are on the crystal's structure and ground state.", "The magnetic order is undecided, since the lowest states are too close to rank with confidence.", "The gap depends on the order: in r²SCAN+rVV10 and on the same k-points, another state, with opposed spins and no net moment, has a gap that is 0.12 eV wider."]}, "run_times": {"this_property": ["r²SCAN+rVV10 single point with electric field gradients (54 atoms, 96 k-points, spin-polarised): 82 s on 16 vCPUs (Intel Xeon).", "r²SCAN+rVV10 single point (54 atoms, 96 k-points, spin-polarised): 96 s on 16 vCPUs (Intel Xeon).", "Together these used 47 vCPU-minutes."]}}